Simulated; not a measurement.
{"formula": "Y3ScO6", "space_group": "R-3", "property": "point defect", "of": {"defect": "Sc vacancy", "site": ["Sc", "3b", 0, 0, 0.5]}, "method": {"name": "r²SCAN supercell at one k-point, searched from several starting structures in PBEsol, corrected for its size, and set against HSE06's band edges, with the energies of the states that are stable or nearly so from a larger supercell of 180 atoms", "program": "VASP 6.6.1, with our DFT code for the band edges and the permittivity, and pydefect 0.10.1 for the correction", "known_error": "This sort of defect wasn't checked systematically, but donors' levels deeper than 0.1 eV were 0.4 eV from measured ones on average, and anion vacancies' 0.6 eV, and localised holes were up to 0.8 eV too deep; formation energies were 0.5 eV off for Schottky and Frenkel pairs, nearly all in halides, and a like calculation of neutral oxygen vacancies was 0.8 eV off; those tests had no larger supercell."}, "notes": ["At a charge of −1 or above, the vacancy's holes can bond the anions around it in many ways. So further starting structures brought those anions together, or moved one towards the empty site. The most promising new structures, if any, were also relaxed in r²SCAN, and count where it finds them clearly lower. A still lower one isn't ruled out.", "The remaining notes are on the crystal's structure and ground state.", "The gap in r²SCAN is typically 20 to 30% too narrow, by our tests."], "caution": "Some of these results are doubtful; see the notes after them.", "values": {"host_band_gap_eV": 6.22, "stable_charges": null, "transition_levels": [{"charges": "-1/-2", "above_valence_band_eV": null, "below_conduction_band_eV": null}, {"charges": "-2/-3", "above_valence_band_eV": 2.04, "below_conduction_band_eV": 4.17, "kind": "hole localised at the defect"}], "formation_energy_with_fermi_level_at_valence_band_top_eV": {"+3": 4.63, "+2": 4.88, "+1": 5.65, "0": 6.74, "-1": null, "-2": 9.57, "-3": 11.61}, "formation_energy_with_fermi_level_in_mid_gap_eV": 2.29, "growth_for_these_energies": {"favours_the_defect": "most", "chemical_potentials_from_elements_at_0_K_eV": {"Sc": -8.04}, "in_equilibrium_with": ["O₂ gas at 1000 K and 1 bar", "solid Y₂O₃ from the Materials Project"]}, "opposite_growth": {"chemical_potentials_from_elements_at_0_K_eV": {"Sc": 0.0}, "in_equilibrium_with": ["elemental Sc"], "adds_to_formation_energy_eV": 8.04}, "unpaired_electrons": {"-2": 1, "-3": 0}, "capture_of_a_carrier": {"charge_before": -2, "captures": "electron", "zero_phonon_line_eV": 4.17, "relaxation_energy_eV": 1.09, "mean_phonon_energy_meV": 50, "huang_rhys_factor": 21.9, "classical_barrier_to_nonradiative_capture_eV": 2.2, "emission_peak_if_radiative_eV": 3.09, "emission_width_at_300_K_eV": 0.63}}, "structure": {"cell": {"a": 9.444, "c": 10.956}, "sites": [["Y", "18f", 0.0412, 0.267, 0.2058], ["Sc", "3a", 0, 0, 0], ["Sc", "3b", 0, 0, 0.5], ["O", "18f", 0.0278, 0.1856, 0.8797], ["O", "18f", 0.0274, 0.2092, 0.4033]], "relaxed_in": "r²SCAN", "starting_structure": "a calculated one from the Materials Cloud three-dimensional crystals database, as copied in the data set Massive Atomic Diversity"}, "ground_state": {"method": "r²SCAN", "program": "our DFT code", "energy_above_hull_meV_per_atom": 0, "magnetic_order": "none"}, "notes_on_the_results": {"notes": ["Charges from +3 to −3 were calculated, in a supercell of 80 atoms whose images lie 11.0 Å apart. There, at one mean-value k-point, away from Γ, VASP relaxed 105 defect structures with PBEsol, and then, with r²SCAN, the best at each charge that the defect held. A relaxation stops, often at its first step in the second functional, once it is predicted to gain under 4 meV more in the first or 8 meV in the second, and that gain is counted. One that runs out of steps may have up to 50 meV left. The size correction (after Kumagai and Oba) uses a static permittivity of 12.2 to 13.6 by axis. Each of two sites of Sc had its own search through the charges. The numbers here are for the site Sc2, on which the defect costs least in r²SCAN, to within 0.1 eV, in mid-gap.", "Aligned by the mean electrostatic potential, HSE06's valence-band top lies 0.74 eV below r²SCAN's, and its conduction-band bottom 0.29 eV above r²SCAN's, whose gap is 5.19 eV with the supercell's settings. Unless it is said below, a deep level stays put while those edges move, so its depth changes by that edge's shift.", "With r²SCAN, VASP also relaxed the states that are stable or nearly so in a larger supercell, of 180 atoms whose images lie 14.5 Å apart, and corrected them likewise. That changed their energies by −0.06 eV at +3, +0.05 eV at +2, −0.03 eV at +1, +0.02 eV at 0, +0.03 eV at −2 with the hole trapped and +0.03 eV at −3. The results include those changes, while the structures, the relaxation that follows a capture and any other state's energy are the first cell's. Counting from the valence-band top, the first cell alone gave (+3/+2) at 0.14 eV; (+2/+1) at 0.86 eV; (+1/0) at 1.04 eV; (0/−2) unsettled at 1.41 eV; (−2/−3) at 2.05 eV. Not all of that is settled. A still larger cell might move (+3/+2) by up to as much again, either way.", "The level (−1/−2) isn't given: a further hole may well be held like the one before it, but this method can't show how deeply. At the level (−2/−3) the hole is localised on a single O (one with 3 Y neighbours). Its energy is taken from the orbital that it empties, in the distorted cell with that orbital filled, since r²SCAN would spread it out, and moves with the valence-band top from r²SCAN to HSE06.", "At a charge of −3, its 6 nearest O (at first 2.14 Å away) move about 0.3 Å outwards. At a charge of 0, with one unpaired electron and 85% of the atoms' spin on two O, one O atom nearby moves 1.9 Å, and then has 1 O at 1.35 Å. At a charge of +1, with two unpaired electrons and 86% of the atoms' spin on three O, one O atom nearby moves 1.8 Å, and then has 1 O at 1.33 Å. At a charge of +2, with one unpaired electron and 60% of the atoms' spin on two O, one O atom nearby moves 2.9 Å, into the empty site, and then has 2 O at 1.43 to 1.45 Å. At a charge of +3, with four unpaired electrons and 83% of the atoms' spin on six O, one O atom nearby moves 1.6 Å, and then has 1 O at 1.34 Å. At a charge of −2 the defect has the localised hole. 75% of its orbital is on one O. The O's 3 bonds to Y, of 2.10 to 2.22 Å, lengthen by between 0.13 and 0.17 Å.", "At a charge of −2 the defect can capture an electron from the conduction-band bottom, which frees 4.17 eV. The atoms then move, by 2.4 amu^½ Å in mass-weighted distance, and give 1.09 eV to phonons, so the emission peaks at 3.09 eV. Of that relaxation, 0.33 eV is the correction for the cell's size, mostly for the ions' polarisation beyond it. The motion and its forces are only those within the cell. By the forces that set off that motion, the phonons' mean energy is 50 meV, and so the Huang–Rhys factor is 22. That makes the band 0.55 eV wide at half its height in the cold, and 0.63 eV at 300 K. The two states' parabolas cross 2.2 eV up, which is the classical barrier to capture without light. Any error in HSE06's gap passes into these energies. Stiff modes rule the phonons' mean energy, so the Huang–Rhys factor is a lower bound. The electron is taken from its band's edge, though by this method it first traps itself in this crystal, by 0.56 eV, which would lower the zero-phonon line by as much. In our tests in GaN, this method's emission peaks were 0.15 to 0.9 eV too low.", "The levels on the other site are only for information, and are from r²SCAN's energies in the first supercell, counted from HSE06's valence-band top. On Sc1 it costs 0.07 eV less in mid-gap, and has (+3/+1) unsettled at 0.40 eV; (+1/0) at 1.34 eV; (0/−2) unsettled at 1.57 eV; (−2/−3) at 2.10 eV. Another site is within 0.1 eV of the cheapest somewhere in the gap, and its donor level may differ from the reported site's by over 0.25 eV, so the real crystal may have both sites' levels. So a lower state on another site may have been missed.", "These further numbers aren't settled. A state at a charge of −1 isn't counted, since this method can't put a further, loosely held hole on the same footing as the trapped first one. If it is counted, then by r²SCAN's own states, at +3, +2, +1, 0, −1, −2 and −3, without the trapped one, the metastable (−1/−2) lies 1.48 eV above the valence-band top, and (0/−2) lies 1.57 eV above the valence-band top.", "With the Fermi level at the conduction-band bottom, Y on Sc's site and a distant vacancy of Y together cost 1.1 eV less, so there this vacancy may turn into such a pair. A separate search, for the crystal's neutral vacancies, which our DFT code relaxed from a learned potential's guesses, found this defect lower without the larger supercell, with a formation energy at the valence-band top of 6.21 eV at a charge of 0, though perhaps on another site. So a stable charge or a level may be missing or wrong here. By this method a hole also traps itself in the perfect crystal, by 0.48 eV, so no more than the rest of its depth binds it to the defect. Whether a charge more positive than −1 is stable isn't known, since that turns on an energy that this method can't give.", "These numbers aren't settled, and are only for information. The charges that came out stable are +3, +2, +1, 0, −2 and −3. With the Fermi level at the valence-band top, the formation energy came out at 9.32 eV or less at a charge of −1. A bound isn't a run's energy, but that of the next charge with a weakly bound carrier added. Counted from the valence-band top, the runs put the level (+3/+2) at 0.24 eV, the level (+2/+1) at 0.78 eV, the level (+1/0) at 1.08 eV and the level (0/−2) at 1.42 eV.", "O₂ is taken as no richer than at 1000 K and 1 bar, and all else is at 0 K. With the Fermi level less than 2.35 eV below the conduction-band bottom its energy is below zero, so it would form until it had pushed the Fermi level back.", "The size correction reaches 1.8 eV in the first supercell, so the energy at a charge of −3 is less sure. Each charge's spin was chosen at a k-point that splits degenerate levels, and in PBEsol unless another came close there, so a higher one may be the true one. Only the nearest neighbours are listed, so longer bonds may be left out. An element's sites are numbered in the order in which the structure lists them. HSE06 often makes so wide a gap too narrow, by a few tenths of an eV or, in the widest, by over 2 eV, so levels may lie further from one edge or both than is given, and one just inside the true gap may be missed. The edges' error also passes into the formation energies of charged states, and of those with a shallow or localised carrier."]}, "run_times": {"this_property": ["Our DFT code, r²SCAN single point (20 atoms, 54 k-points): 10 s on 4 vCPUs (Intel Xeon 6975P-C).", "Our DFT code, HSE06 single point with band energies (20 atoms, 3×3×3 k-mesh, bands at 6 k-points): 87 s on 16 vCPUs (AMD EPYC).", "Our DFT code, r²SCAN single point with band energies (20 atoms, 81 k-points, bands at 4 k-points): 8 s on 4 vCPUs (AMD EPYC 9R45).", "Our DFT code, r²SCAN DFPT Γ-point phonons, permittivity and Born charges with their ground state (20 atoms, 54 k-points, further k-points of its own for the field's response): 1.7 min on 16 vCPUs (Intel Xeon).", "pydefect, finite-size charge corrections, 130 runs: 2 to 4 s each on 4 vCPUs, summing to 5.5 min.", "Its runs, timed or not, include those on the perfect crystal, and any on an element, but not those behind its hull of competing phases."]}}